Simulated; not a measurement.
{"formula": "LaCuSb", "space_group": "P6_3/mmc", "property": "relaxed structure and formation energy", "method": {"name": "r²SCAN", "program": "dft", "known_error": "On compounds other than oxides and halides in our tests, it missed measured formation enthalpies by 0.06 eV per atom and volumes by 1.6% on average. Its competing phases and elements may have used any of our builds. Put on one zero, their energies agreed within 0.13 meV per atom in nine of ten, but about one magnetic run in fifty ended in another state."}, "notes": ["A learned potential took the relaxation's first steps, and DFT finished it. No distortion of lower symmetry was looked for, except any that an order of spins or orbitals brings, so the crystal may be unstable against one.", "The values with spin–orbit coupling rest on a further run, with no atom moved. All the others leave it out.", "The hull is built from a list of measured and predicted phases of these elements, in the same method. Most of those were relaxed by a learned potential and then loosely by DFT, which in a few left the potential's cell as it was.", "In our tests the cohesive energies of 22 transition metals missed by 0.4 eV per atom on average, and a compound carries its elements' errors in proportion.", "The states at the Fermi level are averaged over about 0.1 eV.", "A label such as La1 counts that element's sites, in the structure's order.", "The formation energy is relative to double hcp La, fcc Cu and rhombohedral Sb.", "Our list of phases has no other structure of this formula, so none was compared."], "structure": {"cell": {"a": 4.494, "c": 17.049}, "sites": [["La", "2a", 0, 0, 0], ["La", "2b", 0, 0, 0.25], ["Cu", "4f", "1/3", "2/3", 0.1629], ["Sb", "4f", "1/3", "2/3", 0.6184]], "relaxed_in": "r²SCAN", "before_relaxation": {"source": "a guess, made by putting other elements into another crystal's structure, and relaxing or resizing it with learned potentials", "space_group": "P6_3/mmc", "cell": {"a": 4.501, "c": 16.949}, "sites": [["La", "2a", 0, 0, 0], ["La", "2b", 0, 0, 0.25], ["Cu", "4f", "1/3", "2/3", 0.162], ["Sb", "4f", "1/3", "2/3", 0.6188]]}}, "values": {"formation_energy_eV_per_atom": -0.93, "energy_above_hull_meV_per_atom": 93, "cohesive_energy_eV_per_atom": 4.39, "band_gap_eV": 0.0, "states_at_fermi_level_per_eV_per_atom": 0.1, "unenhanced_sommerfeld_coefficient_mJ_per_K2_per_mol_of_atoms": 0.22, "density_g_per_cm3": 7.22, "volume_Å3_per_atom": 24.85, "magnetic_order": "none", "formation_energy_with_spin_orbit_eV_per_atom": -0.931, "band_gap_with_spin_orbit_eV": 0.0, "states_at_fermi_level_with_spin_orbit_per_eV_per_atom": 0.1, "dimensions_of_bonding": 3, "is_polar": false, "nearest_neighbours_Å": {"Cu–Sb": 2.7, "La–Cu": 2.99, "La–Sb": 3.29}, "neighbours": {"La1": "6 Sb at 3.29 Å and 6 Cu at 3.80 Å", "La2": "6 Cu at 2.99 Å and 6 Sb at 3.43 Å", "Cu": "3 Sb at 2.70 Å, 1 Cu at 2.97 Å and 6 La (3 at 2.99 and 3 at 3.80 Å)", "Sb": "3 Cu at 2.70 Å and 6 La (3 at 3.29 and 3 at 3.43 Å)"}, "lowest_mixture_of_other_formulas": [{"formula": "LaSb", "space_group": "Fm-3m", "share_of_atoms": 0.667, "formation_energy_eV_per_atom": -1.534, "structure_is_from": "the Materials Project"}, {"formula": "Cu", "share_of_atoms": 0.333}], "energy_above_that_mixture_meV_per_atom": 93}, "notes_on_the_results": {"notes": ["The relaxed crystal is itself among the listed phases, one built by analogy with a form of LaAuSb.", "No lower state came from starting with parallel spins.", "It has no gap, as the valence and conduction bands overlap, by at least 0.49 eV.", "With spin–orbit coupling it has no gap, as the valence and conduction bands overlap by at least 0.49 eV. Without it there is none, as they overlap by at least 0.49 eV. The two overlaps come from different k-points, so a change in them needn't all be the coupling's."]}, "run_times": {"relaxation_and_ground_state": ["The learned potential PET-MAD, first guess at the structure, which DFT may not use (12 atoms): 12 s on 4 vCPUs (Intel Xeon).", "r²SCAN single point, 5 runs (12 atoms): from 9 s (128 k-points, light settings) to 28 s (128 k-points, spin-polarised, light settings) on 4 vCPUs (Intel Xeon), summing to 88 s.", "r²SCAN relaxation (12 atoms, 192 k-points, 4 steps): 6 s on 16 vCPUs (AMD EPYC).", "r²SCAN single point with band energies, 2 runs (12 atoms, 243 k-points): 13 s (bands at 90 k-points) and 30 s (bands at 244 k-points) on 16 vCPUs (Intel Xeon).", "r²SCAN single point with band energies, 2 runs (12 atoms, 243 k-points): 27 s (bands at 14 k-points) and 32 s (bands at 18 k-points) on 4 vCPUs (Intel Xeon).", "r²SCAN single point with density of states (12 atoms, 98 k-points, 784-point k-mesh for the density of states): 7 s on 16 vCPUs (Intel Xeon).", "r²SCAN+SOC single point with density of states (12 atoms, 98 k-points, 784-point k-mesh for the density of states): 60 s on 16 vCPUs (Intel Xeon).", "r²SCAN+SOC single point with band energies (12 atoms, 98 k-points, bands at 11 k-points): 20 s on 16 vCPUs (Intel Xeon).", "Together these used 47 vCPU-minutes."]}}